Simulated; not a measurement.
{"formula": "Au10ZnIn6", "space_group": "C2/m", "property": "plasma frequency and Fermi velocity", "method": {"name": "r²SCAN", "program": "The DFT code and BoltzTraP2 26.3.1", "known_error": "In our tests on 28 metals, its plasma frequencies missed the measured ones by 13% in the median and were mostly too high, most of all in the magnets Fe and FeSn, at 1.7 and 2.6 times the measured."}, "notes": ["BoltzTraP2 interpolated the bands from 3683 irreducible k-points. The sums over the Fermi surface are at 300 K, without spin–orbit coupling. The plasma frequency is Drude's, unscreened. All electrons are taken to have one mean free path λ, which isn't calculated. Correlations that make electrons heavier are left out."], "values": {"plasma_frequency_eV": 5.37, "rms_fermi_velocity_1e5_m_per_s": 8.71, "resistivity_times_mean_free_path_1e-16_ohm_m2": 15.9, "lowest_plasma_frequency_eV": 4.61, "highest_plasma_frequency_eV": 6.23, "resistivity_times_mean_free_path_along_best_axis_1e-16_ohm_m2": 12.3, "resistivity_times_mean_free_path_along_worst_axis_1e-16_ohm_m2": 20.1}, "structure": {"cell": {"a": 7.57, "b": 13.472, "c": 6.933, "beta": 102.15}, "sites": [["Au", "4g", 0, 0.3206, 0], ["Au", "4h", 0, 0.3768, 0.5], ["Au", "4i", 0.2222, 0, 0.7667], ["Au", "8j", 0.1283, 0.1062, 0.3659], ["Zn", "2a", 0, 0, 0], ["In", "4i", 0.3813, 0, 0.1711], ["In", "8j", 0.1865, 0.2214, 0.7394]], "relaxed_in": "r²SCAN", "starting_structure": "a calculated one from the Alexandria database"}, "ground_state": {"method": "r²SCAN", "program": "dft", "energy_above_hull_meV_per_atom": 71, "magnetic_order": "none"}, "notes_on_the_results": {"notes": ["The plasma frequency is 6.23 eV at 7° from a, 5.14 at 7° from the normal to the ab plane and 4.61 along b, with a root mean square of 5.37. On their own k-mesh, these sums have 0.30 states per eV and atom at the Fermi level.", "The resistivity times λ is 12.3 × 10⁻¹⁶ Ω m² at 3° from a, 17.4 at 3° from the normal to the ab plane and 20.1 along b, with a harmonic mean of 15.9."]}, "run_times": {"this_property": ["r²SCAN single point with band energies, 15 runs (17 atoms, 135 k-points): from 28 s (bands at 76 k-points) to 2.2 min (bands at 320 k-points) on 16 vCPUs, summing to 21 min.", "BoltzTraP2, band interpolation and Boltzmann transport, 4 runs (17 atoms, 7 bands): from 10 s (76 irreducible k-points) to 13 s (1,294 irreducible k-points) on 4 vCPUs (AMD EPYC), summing to 45 s.", "BoltzTraP2, band interpolation and Boltzmann transport (17 atoms, 7 bands, 3,683 irreducible k-points): 38 s on 32 vCPUs (Intel Xeon).", "Together these used 5.9 vCPU-hours."]}}